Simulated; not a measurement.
{"formula": "Li2TaNbO6", "space_group": "R3", "property": "point defect", "of": {"defect": "Li vacancy", "site": ["Li", "3a", 0, 0, 0]}, "method": {"name": "r²SCAN supercell at one k-point, searched from several starting structures in PBEsol, corrected for its size, and set against HSE06's band edges, with the energies of the states that are stable or nearly so from a larger supercell of 190 atoms", "program": "VASP 6.6.1, with our DFT code for the band edges and the permittivity, and pydefect 0.10.1 for the correction", "known_error": "This sort of defect wasn't checked systematically, but donors' levels deeper than 0.1 eV were 0.4 eV from measured ones on average, and anion vacancies' 0.6 eV; formation energies were 0.5 eV off for Schottky and Frenkel pairs, nearly all in halides, and a like calculation of neutral oxygen vacancies was 0.8 eV off; those tests had no larger supercell."}, "notes": ["The remaining notes are on the crystal's structure and ground state.", "In a wide-gap oxide of Ti, V, Nb, Ta, Mo or W, the gap in r²SCAN is typically 0 to 15% below the measured edge of absorption, by our tests."], "caution": "Some of these results are doubtful; see the notes after them.", "values": {"host_band_gap_eV": 5.1, "stable_charges": null, "transition_levels": [{"charges": "+2/+1", "above_valence_band_eV": null, "below_conduction_band_eV": null}, {"charges": "+1/-1", "above_valence_band_eV": null, "below_conduction_band_eV": null}], "formation_energy_with_fermi_level_at_valence_band_top_eV": {"+2": 0.32, "+1": null, "-1": 3.15}, "formation_energy_with_fermi_level_in_mid_gap_eV": 0.59, "growth_for_these_energies": {"favours_the_defect": "most", "chemical_potentials_from_elements_at_0_K_eV": {"Li": -3.24}, "in_equilibrium_with": ["O₂ gas at 1000 K and 1 bar", "solid LiTaO₃ from the Materials Project", "solid LiNb₃O₈ from the Materials Project"]}, "opposite_growth": {"chemical_potentials_from_elements_at_0_K_eV": {"Li": -1.74}, "in_equilibrium_with": ["solid LiTaO₃ from the Materials Project", "solid Li₃NbO₄ from the Materials Project", "solid LiNbO₂ from the Materials Project"], "adds_to_formation_energy_eV": 1.5}, "unpaired_electrons": {"+2": 1, "+1": 0, "-1": 0}}, "structure": {"cell": {"a": 5.136, "c": 13.84}, "sites": [["Li", "3a", 0, 0, 0], ["Li", "3a", 0, 0, 0.4965], ["Ta", "3a", 0, 0, 0.7152], ["Nb", "3a", 0, 0, 0.2159], ["O", "9b", 0.0456, 0.3437, 0.7814], ["O", "9b", 0.0466, 0.7029, 0.2817]], "relaxed_in": "r²SCAN", "starting_structure": "an ordered model of a disordered alloy, made by putting other elements into a structure from the Materials Project or the Crystallography Open Database and relaxing it with the learned potential PET-OMat"}, "ground_state": {"method": "r²SCAN", "program": "our DFT code", "energy_above_hull_meV_per_atom": 2, "magnetic_order": "none"}, "notes_on_the_results": {"notes": ["Charges from +3 to −1 were calculated, in a supercell of 80 atoms whose images lie 10.3 Å apart. There, at one mean-value k-point, away from Γ, VASP relaxed 28 defect structures with PBEsol, and then, with r²SCAN, the best at each charge that the defect held. A relaxation stops, often at its first step in the second functional, once it is predicted to gain under 4 meV more in the first or 8 meV in the second, and that gain is counted. One that runs out of steps may have up to 50 meV left. The size correction (after Kumagai and Oba) uses a static permittivity of 29 to 41 by axis. Each of two sites of Li had its own search through the charges. The numbers here are for the site Li1, on which the defect costs least in r²SCAN, to within 0.1 eV, in mid-gap.", "Aligned by the mean electrostatic potential, HSE06's valence-band top lies 0.72 eV below r²SCAN's, and its conduction-band bottom 0.34 eV above r²SCAN's, whose gap is 4.03 eV with the supercell's settings. These values leave out spin–orbit coupling, which narrows the ground state's gap by 0.07 eV. Unless it is said below, a deep level stays put while those edges move, so its depth changes by that edge's shift.", "With r²SCAN, VASP also relaxed the states that are stable or nearly so in a larger supercell, of 190 atoms whose images lie 13.7 Å apart, and corrected them likewise. That changed their energies by −0.09 eV at +2, −0.02 eV at +1, +0.01 eV at 0, 0.00 eV at 0 with the hole trapped and −0.01 eV at −1. The results include those changes, while the structures, the relaxation that follows a capture and any other state's energy are the first cell's. Counting from the valence-band top, the first cell alone gave (+2/−1) at 0.92 eV. Not all of that is settled.", "At a charge of −1, its 6 nearest O (at first 2.05 to 2.24 Å away) move about 0.1 Å outwards. At a charge of +2, with one unpaired electron and 85% of the atoms' spin on two O, its 6 nearest O (at first 2.05 to 2.24 Å away) move by up to 0.2 Å outwards and 0.4 Å inwards.", "At a charge of +1 it or the atoms near it can rearrange, but the best such structure that was found misses being stable by 0.26 eV where it comes nearest: one O atom nearby moves 1.0 Å towards the site, and then has 1 O at 1.52 Å.", "These energies put the crystal 2 meV per atom above its competing phases of other formulas, which is within the functional's error, so it is taken as level with them, which narrows the chemical potentials' range or fixes them.", "The following capture's numbers are only for information, and aren't settled, since one of its two states is never stable. At a charge of 0 the defect can capture an electron from the conduction-band bottom, which frees 4.20 eV. The atoms then move, by 3.3 amu^½ Å in mass-weighted distance, and give 1.35 eV to phonons, so the emission peaks at 2.84 eV. Of that relaxation, 0.36 eV is the correction for the cell's size, mostly for the ions' polarisation beyond it. The motion and its forces are only those within the cell. By the forces that set off that motion, the phonons' mean energy is 53 meV, and so the Huang–Rhys factor is 25. That makes the band 0.63 eV wide at half its height in the cold, and 0.72 eV at 300 K. The two states' parabolas cross 1.5 eV up, which is the classical barrier to capture without light. Any error in HSE06's gap passes into these energies. This capture is at the level (0/−1), 0.91 eV above the valence-band top and 4.20 eV below the conduction-band bottom. That isn't among the levels above, since the state at a charge of 0 misses being stable by 0.04 eV where it comes nearest. In that state the hole traps itself. 74% of its orbital is on one O. The O's bond to Ta, of 1.88 Å, lengthens by 0.20 Å, its bond to Li, of 1.98 Å, hardly changes, and its bond to Nb, of 2.08 Å, lengthens by 0.16 Å.", "The levels on the other site are only for information, and are from r²SCAN's energies in the first supercell, counted from HSE06's valence-band top. On Li2 it costs 0.03 eV more in mid-gap, and has (+2/−1) at 0.92 eV.", "The closed shell at a charge of +1 came out unstable beside a stable open one, from whose structure it wasn't started. So a lower form or spin of it may have been missed, and its energy and levels aren't settled.", "These numbers aren't settled, and are only for information. The charges that came out stable are +2 and −1. With the Fermi level at the valence-band top, the formation energy came out at 1.52 eV at a charge of +1. Counted from the valence-band top, the runs put the level (+2/−1) at 0.94 eV.", "With the Fermi level at the valence-band top, the formation energy is 1.63 eV at a charge of +3 and 2.24 eV at 0. By these runs those charges are never stable, and in a larger cell the defect may not keep +3.", "O₂ is taken as no richer than at 1000 K and 1 bar, and all else is at 0 K. With the Fermi level less than 1.96 eV below the conduction-band bottom its energy is below zero, so it would form until it had pushed the Fermi level back.", "Only the nearest neighbours are listed, so longer bonds may be left out. An element's sites are numbered in the order in which the structure lists them. In such a compound of Nb and Ta, HSE06's gap may be too wide as well as too narrow, and the levels' depths err with it. The edges' error also passes into the formation energies of charged states, and of those with a shallow or localised carrier."]}, "run_times": {"this_property": ["Our DFT code, r²SCAN single point (10 atoms, 98 k-points): 5 s on 4 vCPUs (AMD EPYC).", "Our DFT code, HSE06 single point with band energies (10 atoms, 4×4×4 k-mesh, bands at 6 k-points): 18 s on 16 vCPUs (AMD EPYC).", "Our DFT code, r²SCAN single point with band energies (10 atoms, 6×6×6 k-mesh, bands at 4 k-points): 12 s on 4 vCPUs (Intel Xeon Platinum 8488C).", "Our DFT code, r²SCAN DFPT Γ-point phonons, permittivity and Born charges with their ground state (10 atoms, 98 k-points, further k-points of its own for the field's response): 14 s on 16 vCPUs (AMD EPYC).", "pydefect, finite-size charge corrections, 49 runs: 2 to 3 s each on 4 vCPUs, summing to 1.9 min.", "Its runs, timed or not, include those on the perfect crystal, and any on an element, but not those behind its hull of competing phases."]}}